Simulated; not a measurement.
{"material": "amorphous In₇₉Si₂₁ oxide", "family": "amorphous oxide semiconductors", "design": {"base": "In", "second": "Si", "second_percent": 21, "third": null, "third_percent": 0, "fourth": null, "fourth_percent": 0}, "nominal_atomic_percent": {"In": 30.33, "O": 61.61, "Si": 8.06}, "method": "One cell of this glass, which learned potentials quenched from the melt and DFT then relaxed. One cell's values scatter about the glass's. Springs kept the hot anions from pairing. So fast a quench leaves more disorder than a real glass has, and the composition may really crystallise or unmix. VASP then calculated the cells in r²SCAN+rVV10 at one k-point, without spin. A cell counts as relaxed if no force is over 0.15 eV/Å. A learned potential proposes how the ions follow a strain or a field, and directions in which it slides are pinned. That can leave one cell's modulus a fifth too high. The moduli are Voigt's averages, an upper bound. Neighbours are counted within 1.32 times the cation's usual distance to its three nearest anions, and their means are over the cations. The mean bond length averages each kind of bond's median. The formation energy is from the elements' crystals and molecules, whose runs had their own cutoff and k-meshes, with no correction. The electrons' responses are plain r²SCAN's. ε∞ is from our DFT code, by perturbation theory on a 3×3×3 mesh, with the cells as VASP had relaxed them. The ions' part of κ is VASP's, with Born charges from a finite field at one k-point. The spectrum is VASP's, of independent electrons on a 3×3×3 mesh, with the empty bands raised by HSE06's shift. Tauc's line is fitted where α is 30,000 to 200,000 per cm, and no gap is given where it ends well below the cells' lowest transitions. The index is at 633 nm, from our DFT code's ε∞, with that spectrum's dispersion.", "check_against_measurements": {"summary": "Against measurements on dense films and bulk glasses of oxides and oxynitrides, this method's mean error, and its root-mean-square error in a change, were: density 1% low and 5% (45 cases); Young's modulus 18% low and 21% (29 cases); index 1% high and 3% (34 cases); dielectric constant κ 3% low and 37% (76 cases); Tauc gap 13% low and 23% (31 cases, and 1 with no value). Over amorphous materials of all sorts, they were 1% high and 2% for 50 bond lengths, and 1% high and 13% for 53 coordination numbers. No formation energy or thermal conductivity was compared. Those cases had ε∞ from VASP's finite field at one k-point, so the index and κ with our DFT code's ε∞ haven't been compared with measurements.", "properties": {"density": {"bar": "met", "least_change_taken_as_resolved": "12%"}, "Young's modulus": {"bar": "missed, with an error in a change of 21% (23% among films), against a bar of 11% and 64% for predicting no change", "least_change_taken_as_resolved": "26%"}, "refractive index": {"bar": "missed, with an error in a change of 4.1% among films, against a bar of 3.5% and 19% for predicting no change", "least_change_taken_as_resolved": "7%"}, "dielectric constant κ": {"bar": "missed, with an error in a change of 37% (45% among films), against a bar of 15% and 90% for predicting no change", "least_change_taken_as_resolved": "57%"}, "mean bond length": {"bar": "missed, with an error in a change of 2.7% among films, against a bar of 2% and 22% for predicting no change", "least_change_taken_as_resolved": "4%"}, "mean coordination number": {"bar": "missed, with an error in a change of 13% (15% among films), against a bar of 10% and 69% for predicting no change", "least_change_taken_as_resolved": "17%"}}}, "atoms_in_the_cell": {"In": 30, "O": 61, "Si": 8}, "density_g_per_cm3": 6.012, "youngs_modulus_gpa": 105.602, "mean_coordination": 5.368, "mean_bond_length_angstrom": 2.082, "formation_energy_ev_per_atom": -2.065, "static_dielectric_constant": 15.382, "refractive_index": 2.022, "bulk_modulus_gpa": 106.215, "shear_modulus_gpa": 39.572, "electronic_dielectric_constant": 3.915, "hse06_gap_between_levels_at_gamma_ev": 2.342, "failures": [], "structure_from_the_learned_potential": {"cubic_cell_side_angstrom": 10.896, "positions_angstrom": {"In": [[10.815, 0.659, 7.754], [7.585, 4.611, 5.01], [9.786, 2.701, 10.043], [8.301, 5.276, 9.502], [10.065, 9.155, 2.374], [7.15, 3.82, 1.709], [4.658, 3.063, 3.644], [5.076, 10.838, 8.855], [10.222, 5.412, 3.337], [4.052, 5.759, 7.109], [10.443, 5.443, 7.124], [3.64, 1.478, 6.399], [9.809, 2.521, 4.544], [9.698, 8.325, 9.67], [5.17, 8.602, 1.58], [1.981, 4.595, 5.003], [3.956, 5.572, 1.032], [7.398, 2.077, 7.343], [3.412, 10.836, 3.608], [4.835, 1.068, 1.279], [1.408, 8.341, 7.865], [6.991, 7.053, 6.849], [5.284, 3.257, 9.493], [1.821, 4.559, 9.182], [7.167, 0.536, 4.079], [1.686, 3.25, 1.911], [1.763, 9.92, 0.438], [7.446, 10.63, 0.014], [5.172, 6.494, 4.165], [2.083, 7.631, 3.71]], "O": [[7.224, 8.788, 7.788], [0.944, 9.025, 9.743], [8.866, 1.208, 0.406], [8.413, 5.703, 7.512], [4.205, 10.265, 7.015], [6.222, 10.399, 1.789], [3.274, 7.856, 7.237], [1.067, 7.958, 1.623], [7.933, 6.87, 4.935], [7.676, 2.491, 5.262], [0.676, 5.288, 1.741], [0.637, 9.515, 4.049], [8.538, 4.084, 0.213], [1.084, 10.036, 6.725], [0.715, 3.405, 3.823], [5.185, 1.82, 7.787], [5.028, 0.862, 4.583], [5.726, 1.28, 10.419], [5.434, 8.132, 5.681], [3.231, 4.42, 2.645], [7.287, 0.228, 8.764], [8.669, 4.081, 3.16], [3.233, 9.086, 4.801], [2.174, 6.093, 10.747], [8.98, 9.317, 0.489], [6.272, 2.082, 2.563], [9.231, 7.266, 2.78], [10.806, 2.523, 1.211], [10.577, 7.346, 7.919], [3.357, 6.194, 5.099], [3.458, 9.961, 1.694], [2.138, 1.766, 7.941], [10.37, 6.679, 10.742], [6.5, 7.613, 2.913], [0.734, 6.336, 4.53], [9.394, 2.1, 8.052], [0.209, 10.839, 1.597], [2.349, 2.884, 10.468], [7.656, 7.224, 9.973], [9.731, 4.459, 5.449], [9.217, 1.115, 3.026], [10.644, 4.392, 9.081], [3.616, 3.318, 5.425], [2.108, 0.742, 4.96], [5.517, 6.838, 8.46], [3.831, 7.194, 2.534], [5.257, 7.01, 0.207], [3.077, 0.318, 10.052], [7.108, 3.644, 8.697], [7.694, 0.095, 6.248], [3.264, 1.746, 2.411], [3.842, 4.556, 8.75], [0.519, 1.087, 9.778], [6.02, 4.707, 3.396], [5.314, 4.034, 0.555], [8.268, 9.448, 3.737], [1.677, 5.13, 7.105], [5.876, 5.413, 6.014], [10.511, 0.794, 5.561], [5.752, 9.202, 10.091], [9.505, 9.94, 8.139]], "Si": [[2.078, 1.535, 9.56], [6.068, 7.576, 9.776], [4.091, 8.851, 6.196], [0.799, 6.537, 0.707], [7.94, 7.844, 3.634], [0.827, 10.639, 5.22], [9.995, 1.176, 1.589], [7.978, 10.155, 7.602]]}}, "structure_relaxed_by_dft": {"cubic_cell_side_angstrom": 10.866, "positions_angstrom": {"In": [[10.863, 0.648, 7.714], [7.541, 4.572, 4.98], [9.623, 2.677, 9.947], [8.471, 5.376, 9.626], [10.032, 9.133, 2.351], [7.125, 3.798, 1.711], [4.623, 3.065, 3.626], [5.066, 10.843, 8.829], [10.174, 5.387, 3.326], [4.045, 5.746, 7.104], [10.374, 5.393, 7.129], [3.659, 1.486, 6.372], [9.777, 2.492, 4.541], [9.668, 8.368, 9.603], [5.128, 8.588, 1.583], [1.966, 4.602, 4.991], [3.921, 5.553, 1.029], [7.42, 2.068, 7.32], [3.39, 10.811, 3.588], [4.791, 1.074, 1.249], [1.388, 8.24, 7.799], [6.997, 7.002, 6.853], [5.376, 3.289, 9.46], [1.824, 4.53, 9.157], [7.134, 0.529, 4.04], [1.654, 3.241, 1.898], [1.734, 9.901, 0.4], [7.405, 10.592, 0.018], [5.144, 6.482, 4.162], [2.058, 7.624, 3.686]], "O": [[7.293, 8.724, 7.804], [0.952, 8.974, 9.672], [8.805, 1.214, 0.397], [8.364, 5.656, 7.598], [4.205, 10.255, 7.001], [6.184, 10.377, 1.809], [3.288, 7.841, 7.237], [1.021, 7.941, 1.569], [7.92, 6.833, 4.924], [7.634, 2.456, 5.236], [0.64, 5.279, 1.711], [0.666, 9.465, 4.001], [8.579, 4.113, 0.32], [1.104, 9.962, 6.681], [0.7, 3.399, 3.82], [5.214, 1.867, 7.753], [5.0, 0.863, 4.576], [5.734, 1.292, 10.391], [5.447, 8.106, 5.693], [3.188, 4.423, 2.649], [7.279, 0.219, 8.731], [8.637, 4.041, 3.171], [3.251, 9.058, 4.782], [2.142, 6.083, 10.688], [8.974, 9.318, 0.477], [6.233, 2.076, 2.549], [9.19, 7.233, 2.746], [10.756, 2.528, 1.184], [10.484, 7.333, 7.851], [3.339, 6.193, 5.106], [3.421, 9.94, 1.671], [2.14, 1.782, 7.922], [10.293, 6.656, 10.654], [6.463, 7.601, 2.914], [0.715, 6.329, 4.511], [9.446, 2.092, 7.93], [0.205, 10.822, 1.586], [2.339, 2.885, 10.462], [7.622, 7.249, 10.017], [9.677, 4.429, 5.458], [9.169, 1.105, 3.004], [10.608, 4.366, 9.082], [3.596, 3.329, 5.419], [2.101, 0.74, 4.954], [5.505, 6.819, 8.442], [3.793, 7.183, 2.525], [5.191, 7.004, 0.205], [3.094, 0.332, 10.023], [7.313, 3.497, 8.862], [7.647, 0.06, 6.205], [3.226, 1.748, 2.396], [3.861, 4.517, 8.733], [0.527, 1.055, 9.762], [5.985, 4.707, 3.376], [5.296, 4.031, 0.558], [8.254, 9.417, 3.717], [1.661, 5.159, 7.109], [5.866, 5.365, 6.02], [10.472, 0.749, 5.517], [5.72, 9.194, 10.061], [9.511, 9.955, 8.103]], "Si": [[2.074, 1.541, 9.548], [6.039, 7.562, 9.765], [4.096, 8.836, 6.187], [0.759, 6.52, 0.668], [7.915, 7.813, 3.622], [0.832, 10.585, 5.187], [9.955, 1.186, 1.569], [7.976, 10.123, 7.566]]}}, "run_times": ["r²SCAN response to a field in our DFT code, 4 runs (99 atoms): 28 to 33 s each on one H100."]}